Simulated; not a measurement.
{"series": "Selective deposition: Ru(tmm)(CO)₃ [tricarbonyl(trimethylenemethane)ruthenium] on a layer of each inhibitor on bare tetragonal W₂N(001), of the β-Mo₂N type", "what_changes": "the inhibitor", "about": "These values are gathered from the members' own records, and the series may have further members that aren't given here. A pair of members is compared in the methods that have both. The methods disagree on it if two put it in opposite orders, each by more than any stated margin, and it's otherwise too close to tell if one is within that margin. Signs are counted likewise. A percentage is null where the mean size is within the margin. Agreement between methods doesn't show that they're right.", "quantities": [{"quantity": "the whole precursor's adsorption energy on the full layer, in eV", "methods_and_checks": ["Plane-wave PAW DFT on slabs in the DFT code. Learned potentials proposed the structures, r²SCAN+rVV10 converged them, and any other method is a single point on those. Energies have no zero-point terms. Each member has the fastest of its searched reactions, by transition-state theory at 250 °C and 10 Pa, so the sort can change along the series. A product can fall back until its by-product leaves, or until a further step uses it up, which is assumed to take a second. An H atom that splits off an arriving molecule on a metal is assumed not to return. The layer is one packing in a small periodic cell, on an ideal slab, and a missing molecule repeats in every cell. A real layer has a range of gaps, and boundaries and dirt, and can spread aside to make room. A co-reactant can also change it, as by hydrolysing a silane's remaining ligands. So these numbers don't say whether a real film grows. No barrier in a layer has been checked against a measurement. Forty cases on layers were searched again, from another seed and with twice the effort. In r²SCAN+rVV10, 76 bound states moved by 0.06 eV on average (5% of the binding), and three were lower by 0.2 to 0.9 eV. 126 reactions' tops moved by 0.15 eV (13% of their mean distance from the gas's level): 12 were lower by 0.2 to 1.3 eV, and 14 higher by 0.2 to 1.0. So the fastest rate at 250 °C moved over a hundredfold on 17 of 75 faces. Both searches share their potentials and their rules for sites, and can miss the same path. These are calculated steps on ideal slabs, and no forecast of whether or where a film grows, even where the methods agree. A rule that we built on such steps called 22 of 50 published cases of selective deposition rightly (44%), where always saying “no selectivity” gets 25."], "members": [{"member": "aniline", "r²SCAN+rVV10": -0.55, "rev-vdW-DF2": -0.44, "optB88-vdW": -0.62}]}, {"quantity": "the energy of the fastest reaction's top on the full layer, from the reactants, in eV"}, {"quantity": "the whole precursor's adsorption energy on the layer with one molecule missing, in eV", "methods_and_checks": ["Plane-wave PAW DFT on slabs in the DFT code. Learned potentials proposed the structures, r²SCAN+rVV10 converged them, and any other method is a single point on those. Energies have no zero-point terms. Each member has the fastest of its searched reactions, by transition-state theory at 250 °C and 10 Pa, so the sort can change along the series. A product can fall back until its by-product leaves, or until a further step uses it up, which is assumed to take a second. An H atom that splits off an arriving molecule on a metal is assumed not to return. The layer is one packing in a small periodic cell, on an ideal slab, and a missing molecule repeats in every cell. A real layer has a range of gaps, and boundaries and dirt, and can spread aside to make room. A co-reactant can also change it, as by hydrolysing a silane's remaining ligands. So these numbers don't say whether a real film grows. No barrier in a layer has been checked against a measurement. Forty cases on layers were searched again, from another seed and with twice the effort. In r²SCAN+rVV10, 76 bound states moved by 0.06 eV on average (5% of the binding), and three were lower by 0.2 to 0.9 eV. 126 reactions' tops moved by 0.15 eV (13% of their mean distance from the gas's level): 12 were lower by 0.2 to 1.3 eV, and 14 higher by 0.2 to 1.0. So the fastest rate at 250 °C moved over a hundredfold on 17 of 75 faces. Both searches share their potentials and their rules for sites, and can miss the same path. These are calculated steps on ideal slabs, and no forecast of whether or where a film grows, even where the methods agree. A rule that we built on such steps called 22 of 50 published cases of selective deposition rightly (44%), where always saying “no selectivity” gets 25."], "members": [{"member": "aniline", "r²SCAN+rVV10": -2.11, "rev-vdW-DF2": -1.71, "optB88-vdW": -1.79}]}, {"quantity": "the energy of the fastest reaction's top on the layer with one molecule missing, from the reactants, in eV"}]}